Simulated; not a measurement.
{"formula": "Rb2NaWF6", "space_group": "Fm-3m", "property": "electric field gradients and quadrupole couplings", "method": {"name": "r²SCAN+U (U = 3 eV on W)", "program": "dft", "known_error": "In our tests on 74 crystals, none a known magnet or with a U, 83 quadrupole couplings lay typically 10% from the measured ones, but small ones can be far off, and in four salts with nearly degenerate d orbitals Fe's Mössbauer splittings were mostly 1.6 to 3 times too large."}, "notes": ["The gradients are for atoms at rest. Vzz is the tensor's principal value of largest size.", "Spin–orbit coupling is left out, which can move the gradients at and beside W. In our tests it moved some heavy elements' by next to nothing, and Bi's in Bi₂Se₃ by over half.", "The gradients are those of the magnetic state, whose order, uneven filling of the orbitals or slight distortion can give a site a gradient or an asymmetry that the structure's symmetry forbids. Where it makes a site's atoms differ, the largest is given.", "The remaining notes are on the crystal's structure and ground state.", "The gap in r²SCAN+U may be too narrow, but a U on Mo or W can also open a gap in a crystal that is really a metal.", "The magnetic orders were compared without spin–orbit coupling, which is strong on W, and can change which is lowest.", "r²SCAN+U can choose the wrong magnetic order, or give one to a crystal that really has none."], "caution": "The crystal's structure or ground state is in some doubt; see the notes after the results.", "structure": {"cell": {"a": 8.632}, "sites": [["Rb", "8c", 0.25, 0.25, 0.25], ["Na", "4a", 0, 0, 0], ["W", "4b", 0.5, 0.5, 0.5], ["F", "24e", 0.2598, 0, 0]], "relaxed_in": "r²SCAN+U (U = 3 eV on W)", "starting_structure": "a calculated one from the Alexandria database"}, "values": {"sites": {"Rb": {"Vzz_1e21_V_per_m2": 0.0}, "Na": {"Vzz_1e21_V_per_m2": 0.0}, "W": {"Vzz_1e21_V_per_m2": 0.0}, "F": {"Vzz_1e21_V_per_m2": 7.54, "asymmetry": 0.0, "Vzz_axis": "along ⟨100⟩ (along its bonds to Na and W)"}}}, "ground_state": {"method": "r²SCAN+U", "program": "dft", "energy_above_hull_meV_per_atom": 0, "magnetic_order": "ferromagnetic", "kind_of_order_is_decided_in_this_method": false}, "notes_on_the_results": {"notes": ["Among the atoms of F, Vzz lies along 3 different directions.", "By Löwdin's projections, F's p orbital along the axis of Vzz holds 1.83 electrons, and the two across it 1.95 each on average. These counts move charge from anions to cations, so they compare only between sites with like neighbours, and to about 0.03 electron. In our tests an imbalance of under 0.2 electron followed the gradient poorly.", "The remaining notes are on the crystal's structure and ground state.", "The lowest calculated mixture of competing phases rests on the fitted energy of W, with which that metal's compounds are usually off by 0.1 eV for each of its atoms, and seldom by over 0.3. Alloys and other metal-rich compounds of W are left out in r²SCAN+U, and one of them might lower the mixture.", "The magnetic order is undecided, since the lowest states are too close to rank with confidence.", "The gap depends on the order: in r²SCAN+U and on the same k-points, another state, with opposed spins and no net moment, has a gap that is 0.18 eV wider."]}, "run_times": {"this_property": ["r²SCAN+U single point with electric field gradients (10 atoms, 6×6×6 k-mesh, spin-polarised): 24 s on 4 vCPUs (Intel Xeon).", "r²SCAN+U single point (10 atoms, 6×6×6 k-mesh, spin-polarised): 18 s on 4 vCPUs (Intel Xeon).", "Together these used 2.8 vCPU-minutes."]}}